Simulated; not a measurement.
{"formula": "TiFeIrAl", "space_group": "F-43m", "property": "point defect", "of": {"defect": "Ir vacancy"}, "method": {"name": "r²SCAN supercell at one k-point, searched from several starting structures in PBEsol, corrected for its size, and set against HSE06's band edges", "program": "VASP 6.6.1, with our DFT code for the band edges and the permittivity, and pydefect 0.10.1 for the correction"}, "notes": ["Charges from +3 to −3 were calculated, in a supercell of 64 atoms whose images lie 10.3 Å apart. There, at one mean-value k-point, away from Γ, VASP relaxed ten defect structures with PBEsol, and then, with r²SCAN, the best at each charge that the defect held. A relaxation stops, often at its first step in the second functional, once it is predicted to gain under 4 meV more in the first or 8 meV in the second, and that gain is counted. One that runs out of steps may have up to 50 meV left. The size correction (after Kumagai and Oba) uses a static permittivity of 45.", "This method can miss carriers that trap themselves on low-spin Co in its oxides, so it may miss one on Fe and Ir here, and a shallow level may in truth be deep.", "HSE06 may make the gap of a non-magnetic compound of Fe far too wide, as it does pyrite's by over 1 eV, so levels may lie nearer one edge or both than is given. The edges' error also passes into the formation energies of charged states, and of those with a shallow or localised carrier.", "The remaining notes are on the crystal's structure and ground state.", "In an intermetallic compound, boride, carbide or silicide of a transition metal, the gap in r²SCAN can be too wide as well as too narrow."], "structure": {"cell": {"a": 5.946}, "sites": [["Ti", "4a", 0, 0, 0], ["Fe", "4c", 0.25, 0.25, 0.25], ["Ir", "4d", 0.75, 0.75, 0.75], ["Al", "4b", 0.5, 0.5, 0.5]], "relaxed_in": "r²SCAN", "starting_structure": "a calculated one from the Open Quantum Materials Database"}, "values": {"host_band_gap_eV": 1.62, "stable_charges": [0, -1, -2, -3], "transition_levels": [{"charges": "0/-1", "above_valence_band_eV": 0.0, "below_conduction_band_eV": 1.62, "kind": "shallow acceptor"}, {"charges": "-1/-2", "above_valence_band_eV": 0.01, "below_conduction_band_eV": 1.61, "kind": "shallow acceptor"}, {"charges": "-2/-3", "above_valence_band_eV": 0.03, "below_conduction_band_eV": 1.59, "kind": "shallow acceptor"}], "formation_energy_with_fermi_level_at_valence_band_top_eV": {"0": 3.06, "-1": 3.06, "-2": 3.08, "-3": 3.11}, "formation_energy_with_fermi_level_in_mid_gap_eV": 0.68, "growth_for_these_energies": {"favours_the_defect": "most", "chemical_potentials_from_elements_at_0_K_eV": {"Ir": -1.97}, "in_equilibrium_with": ["solid Ti₈Ir₇Al₁₅ (structure by analogy)", "solid Fe₃Al from our own calculations", "solid Ti₂Fe₃Al (structure by analogy)"]}, "opposite_growth": {"chemical_potentials_from_elements_at_0_K_eV": {"Ir": -1.16}, "in_equilibrium_with": ["elemental Fe", "solid Ir₂TiAl from OQMD"], "adds_to_formation_energy_eV": 0.81}}, "ground_state": {"method": "r²SCAN", "program": "our DFT code", "energy_above_hull_meV_per_atom": 0, "magnetic_order": "none"}, "notes_on_the_results": {"notes": ["Aligned by the mean electrostatic potential, HSE06's valence-band top lies 0.45 eV below r²SCAN's, and its conduction-band bottom 0.57 eV above r²SCAN's, whose gap is 0.59 eV with the supercell's settings. These values leave out spin–orbit coupling, which narrows the ground state's gap by 0.02 eV. Unless it is said below, a deep level stays put while those edges move, so its depth changes by that edge's shift.", "The level (0/−1) is shallow: no deeper state of its hole was found by a search that began in PBEsol, and a hydrogen-like model with a calculated band mass of 0.55 free-electron masses binds it by under 0.01 eV. The level (−1/−2) is shallow: no deeper state of its hole was found by a search that began in PBEsol, and a hydrogen-like model with a calculated band mass of 0.55 free-electron masses binds it by roughly 0.015 eV. The level (−2/−3) is shallow: no deeper state of its hole was found by a search that began in PBEsol, and a hydrogen-like model with a calculated band mass of 0.55 free-electron masses binds it by roughly 0.034 eV.", "At a charge of −3, its 4 nearest Ti (at first 2.57 Å away) move about 0.2 Å inwards, its 4 nearest Al (at first 2.57 Å away) move about 0.05 Å inwards, and its 6 nearest Fe (at first 2.97 Å away) move by under 0.05 Å on average.", "With the Fermi level less than 0.58 eV below the conduction-band bottom its energy is below zero, so it would form until it had pushed the Fermi level back."], "on_the_method": {"known_error": "This sort of defect wasn't checked systematically, but donors' levels deeper than 0.1 eV were 0.4 eV from measured ones on average, and anion vacancies' 0.6 eV; formation energies were 0.5 eV off for Schottky and Frenkel pairs, nearly all in halides, and a like calculation of neutral oxygen vacancies was 0.8 eV off."}}, "run_times": {"this_property": ["Our DFT code, r²SCAN single point (4 atoms, 6×6×6 k-mesh): 3 s on 4 vCPUs (AMD EPYC).", "Our DFT code, HSE06 single point with band energies (4 atoms, 7×7×7 k-mesh, bands at 1 k-point): 18 s on 16 vCPUs (Intel Xeon).", "Our DFT code, r²SCAN single point with band energies (4 atoms, 7×7×7 k-mesh, bands at 4 k-points): 3 s on 4 vCPUs (AMD EPYC).", "Our DFT code, r²SCAN DFPT Γ-point phonons, permittivity and Born charges with their ground state (4 atoms, 9×9×9 k-mesh, 14×14×14 k-mesh for the density and further k-points of its own for the field's response): 46 s on 4 vCPUs (AMD EPYC).", "pydefect, finite-size charge corrections, 11 runs: 2 to 3 s each on 4 vCPUs (AMD EPYC), summing to 24 s.", "Its runs, timed or not, include those on the perfect crystal, and any on an element, but not those behind its hull of competing phases."]}}